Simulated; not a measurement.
{"series": "Ni(PF3)2*, on the clean faces of conductors", "what_changes": "the face", "about": "These values are gathered from the members' own records, and the series may have further members that aren't given here. A pair of members is compared in the methods that have both. The methods disagree on it if two put it in opposite orders, each by more than any stated margin, and it's otherwise too close to tell if one is within that margin. Signs are counted likewise. A percentage is null where the mean size is within the margin. Agreement between methods doesn't show that they're right.", "quantities": [{"quantity": "the energy of Ni(solid) + 6 HF(g) + 2 PH3(g) → Ni(PF3)2* + 6 H2(g), in eV", "methods_and_checks": ["Plane-wave PAW DFT. rev-vdW-DF2 made the structures and vibrations, from starts that learned potentials proposed, and r²SCAN+rVV10, optB88-vdW and RPBE are single points on those structures. optB88-vdW is close kin to rev-vdW-DF2, so their agreement shows little, and RPBE has no dispersion, so it binds large fragments too weakly. A star marks what is adsorbed. Each fragment is alone in its cell on a clean face, where a film that grows is crowded and rough. Energies are electronic, with no zero-point energy unless they say so. Against 9 binding energies of H, O and small molecules on Ru, Rh and Ir, derived from measurements, the mean absolute error was 0.33 eV (29% of the mean size) in rev-vdW-DF2, 0.49 (43%) in r²SCAN+rVV10, 0.33 (29%) in optB88-vdW and 0.29 (25%) in RPBE. In rev-vdW-DF2, all of them were too strong. RPBE's error is mostly that of NH₃ and two alkanes, which it binds too weakly or not at all. In rev-vdW-DF2, 7 differences between them of over 0.2 eV (0.61 on average) were 25% off, and 100% had the right sign. So rev-vdW-DF2 missed our pass mark (0.2 eV and 25%, with differences under 50% off and 85% right in sign). Trends between faces are barely tested. No measured case had a halogen, a precursor or a large ligand, or was on Mo or a compound. In all 26 whole reactions that were checked against tabulated enthalpies (of metal halides, carbonyls and RuO₄), all four methods put the way from the gaseous precursor to the film too far uphill, by a mean 1.6 to 1.9 eV a molecule (47% to 57% of the mean size). Their spread doesn't show this error, and how it's shared among the steps is unknown."], "members": [{"member": "NiAl(100)", "rev-vdW-DF2": -5.97, "r²SCAN+rVV10": -6.57, "optB88-vdW": -6.26, "RPBE": -4.3}, {"member": "NiAl(110)", "rev-vdW-DF2": -4.62, "r²SCAN+rVV10": -5.05, "optB88-vdW": -4.95, "RPBE": -2.91}, {"member": "NiSi(010)", "note": "In DFT 1 of its 6 starts didn't stay whole, and the lowest of those became Ni(PF3)* + PF3*, so this minimum may be a high and short-lived one, whose energy is no guide to how strongly the face binds it.", "rev-vdW-DF2": -5.14, "r²SCAN+rVV10": -5.76, "optB88-vdW": -5.45, "RPBE": -3.3}, {"member": "NiSi(111)", "rev-vdW-DF2": -5.33, "r²SCAN+rVV10": -6.02, "optB88-vdW": -5.6, "RPBE": -3.54}, {"member": "NiSi₂(111)", "rev-vdW-DF2": -4.72, "r²SCAN+rVV10": -5.17, "optB88-vdW": -5.05, "RPBE": -3.1}, {"member": "Ni₂Al₃(10-11)", "rev-vdW-DF2": -5.94, "r²SCAN+rVV10": -6.52, "optB88-vdW": -6.27, "RPBE": -4.35}, {"member": "δ-Ni₂Si(100)", "note": "In DFT 1 of its 7 starts didn't stay whole, and the lowest of those became Ni(PF3)* + PF3*, so this minimum may be a high and short-lived one, whose energy is no guide to how strongly the face binds it.", "rev-vdW-DF2": -5.05, "r²SCAN+rVV10": -5.66, "optB88-vdW": -5.26, "RPBE": -3.23}], "agreement": {"margin": 0.05, "all methods but RPBE": {"on_each_member's_sign": {"agree": 7, "disagree": 0}, "on_each_pair's_order": {"agree": 20, "disagree": 0, "too_close_to_tell": 1}}, "all methods": {"on_each_member's_sign": {"agree": 7, "disagree": 0}, "on_each_pair's_order": {"agree": 20, "disagree": 0, "too_close_to_tell": 1}}, "r²SCAN+rVV10 against rev-vdW-DF2": {"on_each_member's_sign": {"agree": 7, "disagree": 0}, "on_each_pair's_order": {"agree": 20, "disagree": 0, "too_close_to_tell": 1}, "mean_difference": -0.569, "mean_absolute_difference_as_percent_of_the_mean_size": 10.8, "mean_absolute_difference_in_changes_between_members_as_percent_of_their_mean_size": 17.0}, "optB88-vdW against rev-vdW-DF2": {"on_each_member's_sign": {"agree": 7, "disagree": 0}, "on_each_pair's_order": {"agree": 20, "disagree": 0, "too_close_to_tell": 1}, "mean_difference": -0.296, "mean_absolute_difference_as_percent_of_the_mean_size": 5.6, "mean_absolute_difference_in_changes_between_members_as_percent_of_their_mean_size": 7.7}, "RPBE against rev-vdW-DF2": {"on_each_member's_sign": {"agree": 7, "disagree": 0}, "on_each_pair's_order": {"agree": 20, "disagree": 0, "too_close_to_tell": 1}, "mean_difference": 1.72, "mean_absolute_difference_as_percent_of_the_mean_size": 32.7, "mean_absolute_difference_in_changes_between_members_as_percent_of_their_mean_size": 18.8}}}]}